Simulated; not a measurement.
{"step": "Al(acac)(CH3)* → Al(acac)* + CH3*", "abbreviations": {"acac": "acetylacetonate, C5H7O2"}, "face": "RuAl(100)", "about": "Part of a network of reactions for the thermal atomic layer deposition of RuAl on itself. The slab was cut from the crystal at rev-vdW-DF2's lattice (a = 2.993 Å), and is 8.8 Å thick, with its lowest 57% of atoms held and Al outermost. In rev-vdW-DF2 it had the lowest surface energy of 8 endings of 5 low-index faces that aren't polar, each in its smallest cell, at chemical potentials midway between those of the film's equilibria with its two neighbouring solids. In rev-vdW-DF2's tests of this slab with Cl, CO and an adatom, a finer k-mesh than the energies' moved an energy of adsorption by up to 0.02 eV (0.9%), a wider cell (where the site was the same) by 0.02 eV (0.9%), and more held layers by 0.02 eV (1.2%), where the percentages are of those energies' mean size.", "method": "Plane-wave PAW DFT in our DFT code. rev-vdW-DF2 made the structures and vibrations, from starts that learned potentials proposed, and r²SCAN+rVV10, optB88-vdW and RPBE are single points on those structures. optB88-vdW is close kin to rev-vdW-DF2, so their agreement shows little, and RPBE has no dispersion, so it binds large fragments too weakly. A star marks what is adsorbed. Each fragment is alone in its cell on a clean face, where a film that grows is crowded and rough. Energies are electronic, with no zero-point energy unless they say so. The slab is Al48Ru36, with its lowest 48 atoms held, in a cell of 1.07 nm² by 30 Å, with a dipole correction. Its k-mesh is 2×2 shifted for structures and 3×3 for energies, which are extrapolated from a Gaussian smearing of 0.2 eV. Each energy had a search for lower electronic states. rev-vdW-DF2's also tested for a magnet, and the other methods have spin only where it found one. Wavenumbers are with the slab held still, so by the reduced mass the stretch of a bond to one of its atoms is too low, by up to about half where that atom is much the lighter. Reactants and products are each at their lowest found, and apart, from runs that aren't among those timed here. Atoms count as bonded within 1.22 times the sum of their covalent radii plus 0.1 Å, and hollows of different stacking aren't told apart.", "search": "The learned potential PET-MAD began 18 scans and 40 guesses with the bonds half made, and refined the lowest, which it also tried at 24 other places. Another learned potential climbed from 32 copies of the lowest tops. DFT tried 2 of the lowest paths, and a lower one may exist. Moves between sites and conformers are taken to be faster than the step. One calculator jumped between all these structures, which is the likely cause of any warning on its trajectory's energy.", "known_errors": ["Against 15 barriers of small molecules on Ru, Rh, Ir and NiAl, derived from measurements (three are those of functionals that match molecular beams, one of them RPBE), the mean absolute error was 0.41 eV (46% of the mean size) in rev-vdW-DF2, 0.50 (55%) in r²SCAN+rVV10, 0.35 (39%) in optB88-vdW and 0.16 (18%) in RPBE. On average rev-vdW-DF2 put the 7 from the gas 0.56 eV (77%) too low, the 5 splittings on the surface 0.29 eV (31%) too low and the 3 recombinations 0.28 eV (22%) too high. In rev-vdW-DF2, 29 differences between them of over 0.2 eV (0.87 on average) were 58% off, and 86% had the right sign. So rev-vdW-DF2 missed our pass mark (0.2 eV and 25%, with differences under 50% off and 85% right in sign). RPBE met it. Trends between faces are barely tested. No measured case had a halogen, a precursor or a large ligand, or was on Mo or a silicide.", "In all 26 whole reactions that were checked against tabulated enthalpies (of metal halides, carbonyls and RuO₄), all four methods put the way from the gaseous precursor to the film too far uphill, by a mean 1.6 to 1.9 eV a molecule (47% to 57% of the mean size). Their spread doesn't show this error, and how it's shared among the steps is unknown.", "A random 162 steps were searched again on PET-MAD alone, about three times as hard and from another seed. In rev-vdW-DF2 its top was over 0.1 eV lower (about 14% of a typical barrier) in 24, and that much higher in 11. Only 10 of the lower ones were converged saddles that lead to the products, and those were at most 0.5 eV lower.", "As a test of the program alone, VASP made r²SCAN+rVV10 single points on the same structures for 1099 steps of smaller fragments without spin. Its barriers differed from our DFT code's by a mean 0.004 eV (0.6% of their mean size), and by at most 0.03."], "outcome": "The top is a saddle that was converged on DFT's forces, with a negative curvature along its mode. DFT relaxations from its two sides gave the structures before and after it. Those could stop at 0.05 eV/Å, so either may be a shelf and no true minimum.", "top_above_the_reactants_eV": {"r²SCAN+rVV10": 1.81, "optB88-vdW": 1.66, "RPBE": 1.75}, "reaction_energy_eV": {"rev-vdW-DF2": 0.77, "r²SCAN+rVV10": 1.22, "optB88-vdW": 0.73, "RPBE": 0.78, "range": "0.49 eV, 56% of their mean size (0.49 eV without RPBE)", "signs": "agree"}, "rates": {"about": "By transition-state theory, at kT/h over the highest in free energy of the top and the two sides, with no tunnelling, diffusion or count of equivalent paths. Where two fragments meet, a constant is per site, and is to be multiplied by both coverages. The adsorbate's atoms vibrate harmonically on a rigid slab, with imaginary modes and those under 50 cm⁻¹ raised to that, which understates the entropy of what is loosely bound.", "°C": [200, 300, 400], "forward": {"rev-vdW-DF2_zero_point_change_to_the_top_eV": -0.06, "rev-vdW-DF2_prefactor_over_the_top_at_300_°C_per_s": "3.4e+12", "log10_rate_constant_per_s": {"rev-vdW-DF2": [-4.3, -1.4, 0.8], "r²SCAN+rVV10": [-6.1, -2.8, -0.5], "optB88-vdW": [-4.5, -1.5, 0.6], "RPBE": [-5.6, -2.4, -0.1], "range": [1.8, 1.4, 1.3], "range_without_RPBE": [1.8, 1.4, 1.3]}}, "backward": {"rev-vdW-DF2_zero_point_change_to_the_top_eV": -0.02, "rev-vdW-DF2_prefactor_over_the_top_at_300_°C_per_s": "5.6e+11", "log10_rate_constant_per_s": {"rev-vdW-DF2": [2.7, 4.3, 5.4], "r²SCAN+rVV10": [5.7, 6.7, 7.5], "optB88-vdW": [2.1, 3.8, 5.0], "RPBE": [1.5, 3.3, 4.6], "range": [4.2, 3.4, 2.9], "range_without_RPBE": [3.6, 2.9, 2.5]}}}, "in_rev-vdW-DF2": {"apart": {"Al(acac)(CH3)*": "Al to 3 Al and 1 Ru; O to 1 Al (×2); C to 1 Al", "Al(acac)*": "Al to 2 Al; O to 1 Al (×2); C to 1 Al", "CH3*": "C to 1 Al"}, "along_the_path": {"before": {"eV_against_the_top_on_the_structures_mesh": -1.66, "parting_Al1–C2_Å": 1.97, "bonded": "Al to 3 Al and 1 Ru; O to 1 Al (×2); C to 1 Al"}, "top": {"eV_against_the_top_on_the_structures_mesh": 0.0, "parting_Al1–C2_Å": 3.85, "bonded": "Al to 4 Al and 1 Ru; C to 2 Al; O to 1 Al (×2); C to 1 Al"}, "after": {"eV_against_the_top_on_the_structures_mesh": -0.7, "parting_Al1–C2_Å": 4.7, "bonded": "Al to 3 Al; C to 1 Al (×2); O to 1 Al (×2)"}}, "at_the_top": {"bonds_to_the_slab_Å": {"Al1–Al(s)": [2.63, 2.73, 3.0, 3.13], "Al1–Ru(s)": [2.76], "C2–Al(s)": [2.22, 2.33], "O11–Al(s)": [1.91], "C14–Al(s)": [2.21], "O19–Al(s)": [1.85]}, "own_bonds_Å": {"C6–C10": 1.49, "Al1–O11": 1.89, "C10–O11": 1.4, "C10–C12": 1.36, "C12–C14": 1.47, "C14–C15": 1.52, "Al1–O19": 1.9, "C14–O19": 1.5}, "bader_charge_e": -2.21, "bader_charges_e": {"Al1": 1.22, "C2": -0.81, "C6": 0.04, "C10": 0.39, "O11": -1.47, "C12": -0.07, "C14": -0.09, "C15": 0.03, "O19": -1.44}, "work_function_eV": {"clean": 3.36, "with_it": 3.54}, "d_band_centre_of_the_bonded_atoms_when_clean_eV": -1.24, "moment_of_the_cell_μB": 0.4, "largest_move_of_a_slab_atom_Å": 0.34, "wavenumbers_cm-1": "236i 79 92 118 127 148 170 177 193 221 245 252 261 281 323 332 350 370 380 411 450 511 525 568 598 674 727 819 862 923 986 1006 1014 1043 1141 1151 1170 1282 1342 1346 1357 1383 1411 1413 1430 1437 1591 2830 2893 2910 2915 2949 2957 2987 2992 3032 3049", "structure_Å": "Al1 0.00 0.00 1.81; C2 -3.74 0.86 2.00; H3 -4.14 -0.02 2.54; H4 -2.77 1.15 2.44; H5 -4.39 1.72 2.30; C6 3.71 0.72 3.40; H7 4.12 1.51 2.75; H8 3.15 1.22 4.21; H9 4.54 0.16 3.85; C10 2.79 -0.18 2.63; O11 1.80 0.55 1.97; C12 2.80 -1.54 2.68; H13 3.62 -1.98 3.25; C14 1.83 -2.50 2.13; C15 1.53 -3.63 3.11; H16 1.06 -3.25 4.03; H17 2.45 -4.16 3.37; H18 0.83 -4.36 2.65; O19 0.52 -1.82 1.85; Ru(s) -0.28 0.31 -0.93; Al(s) -0.70 2.50 0.06; Al(s) 1.97 0.76 0.08; Al(s) -2.53 -0.01 0.20; Al(s) 0.19 -1.94 0.03; Al(s) -4.70 1.49 0.10; Al(s) 2.57 -3.29 0.21"}}, "run_times": ["a search for a fragment's poses with the learned potential PET-MAD (103 atoms): 334 s on 16 vCPUs (AMD EPYC).", "a search for a step's saddles with the learned potential PET-MAD (103 atoms): 1,040 s on 16 vCPUs (AMD EPYC).", "rev-vdW-DF2 search for a saddle and its ends in our DFT code, with the learned potential PET-MAD choosing the steps (103 atoms): 755 s on 16 vCPUs (AMD EPYC).", "rev-vdW-DF2 relaxation of a slab in our DFT code (84 atoms): 28 s on 16 vCPUs (AMD EPYC).", "rev-vdW-DF2 single point on a slab in our DFT code, with a search for lower electronic states, 3 runs (84 to 103 atoms): 17 to 555 s each on 16 vCPUs (AMD EPYC).", "r²SCAN+rVV10 single point on a slab in our DFT code, with a search for lower electronic states (84 atoms): 123 s on 16 vCPUs (AMD EPYC).", "optB88-vdW single point on a slab in our DFT code, with a search for lower electronic states (84 atoms): 52 s on 16 vCPUs (AMD EPYC).", "RPBE single point on a slab in our DFT code, with a search for lower electronic states (84 atoms): 26 s on 16 vCPUs (AMD EPYC).", "searches for saddles and their ends with a learned potential, and not DFT (103 atoms): 45 s on one shared H100.", "r²SCAN+rVV10 single point on a slab in our DFT code, with a search for lower electronic states (103 atoms): 168 s on 32 vCPUs (AMD EPYC).", "optB88-vdW single point on a slab in our DFT code, with a search for lower electronic states (103 atoms): 202 s on 32 vCPUs (AMD EPYC).", "RPBE single point on a slab in our DFT code, with a search for lower electronic states (103 atoms): 151 s on 32 vCPUs (AMD EPYC).", "rev-vdW-DF2 force constants of an adsorbate by finite differences in our DFT code, 4 runs (103 atoms): 324 to 560 s each on 16 vCPUs (AMD EPYC)."]}